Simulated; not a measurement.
{"formula": "LaYCrN4", "space_group": "P2_1/m", "property": "band gap under pressure", "method": {"name": "r²SCAN, from cells of slightly less and more volume with the shape and atoms relaxed, at 0 K", "program": "dft", "known_error": "In our tests of r²SCAN on nine mostly stiff crystals without moments, the gap's dE/d ln V was on average 1.0 eV from the measured one and its dE/dP 7 meV per GPa, though a soft crystal's error per GPa can be many times that."}, "notes": ["The remaining notes are on the crystal's structure and ground state.", "The gap in r²SCAN is typically 20 to 30% too narrow, by our tests."], "caution": "Some of these results are doubtful; see the notes after them.", "values": {"gap_slope_with_pressure_meV_per_GPa": 0.1, "gap_slope_with_log_volume_eV": -0.01, "least_direct_gap_slope_with_log_volume_eV": -0.13, "hydrostatic_bulk_modulus_GPa": 102}, "structure": {"cell": {"a": 5.566, "b": 5.528, "c": 6.913, "beta": 108.19}, "sites": [["La", "2e", 0.218, 0.25, 0.4316], ["Y", "2e", 0.2937, 0.25, 0.9618], ["Cr", "2e", 0.7397, 0.25, 0.8119], ["N", "2e", 0.9143, 0.25, 0.0602], ["N", "2e", 0.9383, 0.25, 0.6618], ["N", "4f", 0.4651, 0.5067, 0.2418]], "relaxed_in": "r²SCAN", "starting_structure": "a calculated one from the Alexandria database"}, "ground_state": {"method": "r²SCAN", "program": "dft", "energy_above_hull_meV_per_atom": 44, "band_gap_eV": 1.65, "magnetic_order": "none"}, "notes_on_the_results": {"notes": ["With 2% less and more volume (steps of 0.02 in ln V), and the shape and atoms relaxed, the pressure changes by +2.13 and −1.94 GPa, which is a bulk modulus of 102 GPa. Each 1% of volume changes a by 0.32%, b by 0.54% and c by 0.09%, and the angles too.", "The r²SCAN gap changes by +1 meV when squeezed and by +1 meV when stretched, so dE/d ln V is −0.01 eV and dE/dP is 0.1 meV per GPa. The two sides differ, so that slope is rough.", "The least direct gap changes by +3 meV when squeezed and by −2 meV when stretched, so its dE/d ln V is −0.13 eV and its dE/dP is 1.2 meV per GPa.", "A slope of under 1 eV in the volume is within the method's error, so even its sign is unsure."]}, "run_times": {"this_property": ["r²SCAN relaxation in a fixed cell, 7 runs (14 atoms, 200 k-points): from 14 s (3 steps) to 40 s (5 steps) on 16 vCPUs, summing to 2.6 min.", "r²SCAN single point with band energies, 3 runs (14 atoms, 48 k-points, bands at 57 k-points): 17 to 19 s each on 4 vCPUs (AMD EPYC), summing to 54 s.", "Together these used 46 vCPU-minutes."]}}